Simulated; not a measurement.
{"formula": "KSi2P3", "space_group": "C2/c", "property": "point defect", "of": {"defect": "As on Si's site", "site": ["Si", "8f", 0.2191, 0.4376, 0.6265]}, "method": {"name": "HSE06 supercell at one k-point, with the atoms held where r²SCAN left them after a search in PBEsol, and corrected for its size", "program": "VASP 6.6.1, with our DFT code for the band gap and the permittivities, and pydefect 0.10.1 for the correction", "known_error": "Twenty donors' levels were 0.13 eV from measured ones on average, but the eight deeper than 0.1 eV were 0.3 off and the worst 1.2."}, "notes": ["Only the nearest neighbours are listed, so longer bonds may be left out.", "The remaining notes are on the crystal's structure and ground state.", "The gap in r²SCAN is typically 20 to 30% too narrow, by our tests."], "values": {"host_band_gap_eV": 1.68, "stable_charges": [1, 0], "transition_levels": [{"charges": "+1/0", "above_valence_band_eV": 1.47, "below_conduction_band_eV": 0.21}]}, "structure": {"cell": {"a": 10.17, "b": 10.169, "c": 21.15, "beta": 96.91}, "sites": [["K", "8f", 0.0791, 0.1877, 0.0678], ["K", "8f", 0.1703, 0.4371, 0.432], ["Si", "4e", 0, 0.0605, 0.25], ["Si", "4e", 0, 0.5643, 0.25], ["Si", "8f", 0.0311, 0.1876, 0.874], ["Si", "8f", 0.2191, 0.4376, 0.6265], ["Si", "8f", 0.2481, 0.1876, 0.75], ["P", "8f", 0.0786, 0.3129, 0.5637], ["P", "8f", 0.1019, 0.4306, 0.185], ["P", "8f", 0.1155, 0.0554, 0.6838], ["P", "8f", 0.1345, 0.1942, 0.3151], ["P", "8f", 0.1487, 0.3197, 0.8162], ["P", "8f", 0.1719, 0.0624, 0.9364]], "relaxed_in": "r²SCAN", "starting_structure": "a measured one from the Crystallography Open Database"}, "ground_state": {"method": "r²SCAN", "program": "our DFT code", "energy_above_hull_meV_per_atom": 0, "magnetic_order": "none"}, "notes_on_the_results": {"notes": ["Charges from +1 to −1 were calculated, in a supercell of 96 atoms whose images lie 10.2 Å apart. There, at one mean-value k-point, away from Γ, VASP relaxed twelve defect structures with PBEsol, and then, with r²SCAN, the best at each charge that the defect held. A relaxation stops, often at its first step in the second functional, once it is predicted to gain under 4 meV more in the first or 8 meV in the second, and that gain is counted. One that runs out of steps may have up to 50 meV left. The size correction (after Kumagai and Oba) uses a static permittivity of 8.9 to 11.3 by axis. Of three sites it is on the one that is lowest at a charge of +1, by 0.11 and 0.13 eV in PBEsol. Its other charges were started only there, and on another site its levels may differ. Of the five sites that Si has, only three were calculated.", "VASP then ran HSE06 on three of the defect's structures and on the perfect cell, with the atoms held. Those are the states that were stable in r²SCAN or might become so, and the hybrid hasn't tested any other charge. The valence-band top is the perfect cell's highest level, moved by r²SCAN's step from its k-point to the true top, and the gap of 1.7 eV is HSE06's by our DFT code.", "As the Fermi level rises through the gap, the defect's charge goes from +1 to 0. (+1/0) lies 1.47 eV above the valence-band top and 0.21 eV below the conduction-band bottom. No negative state was found to be stable in the gap (though the crossing (0/−1) lies only 0.23 eV inside the conduction band).", "Counting from the valence-band top, the study from r²SCAN's energies, in the same gap, has (+1/0) at 1.39 eV.", "At a charge of +1, it has 4 P at 2.28 to 2.34 Å, where Si had 4 P at 2.23 to 2.26 Å. At a charge of 0, with one unpaired electron and 55% of the atoms' spin on one As, four P and one Si, it has 4 P at 2.30 to 2.36 Å, where Si had 4 P at 2.23 to 2.26 Å."]}, "run_times": {"this_property": ["Our DFT code, r²SCAN single point (48 atoms, 15 k-points): 9 s on 16 vCPUs (AMD EPYC).", "Our DFT code, HSE06 single point with band energies (48 atoms, 9 k-points, bands at 1 k-point): 3.2 min on 32 vCPUs (Intel Xeon).", "Our DFT code, r²SCAN single point with band energies (48 atoms, 18 k-points, bands at 4 k-points): 28 s on 4 vCPUs (Intel Xeon 6975P-C).", "Our DFT code, r²SCAN DFPT Γ-point phonons, permittivity and Born charges with their ground state (48 atoms, 24 k-points, further k-points of its own for the field's response): 5.1 min on 16 vCPUs (AMD EPYC).", "pydefect, finite-size charge corrections, 21 runs: 2 to 6 s each on 4 vCPUs, summing to 55 s.", "Its runs, timed or not, include those on the perfect crystal, and the semilocal search for the defect's structures."]}}